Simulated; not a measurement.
{"formula": "MnRuRh4", "space_group": "P4/mmm", "property": "altermagnetism and spin splitting", "method": {"name": "r²SCAN", "program": "dft", "known_error": "Its classing of a given order agreed with a second analysis for all 137 antiferromagnets in our tests, so it is as sure as the calculated order and structure."}, "notes": ["In the calculated order, spins are opposed in all of the Mn–Mn pairs at 2.69 Å and in none at 3.81 Å. The real crystal's pattern can be another.", "The remaining notes are on the crystal's structure and ground state.", "r²SCAN can give a metal moments that are too large, or that the real one lacks, and can choose the wrong order."], "values": {"is_altermagnet": false, "largest_spin_moment_within_a_sphere_μB": 3.52}, "structure": {"cell": {"a": 2.694, "c": 11.24}, "sites": [["Mn", "1a", 0, 0, 0], ["Ru", "1d", 0.5, 0.5, 0.5], ["Rh", "2g", 0, 0, 0.3346], ["Rh", "2h", 0.5, 0.5, 0.1614]], "relaxed_in": "r²SCAN", "starting_structure": "a calculated one from the Alexandria database"}, "ground_state": {"method": "r²SCAN", "program": "dft", "energy_above_hull_meV_per_atom": 33, "magnetic_order": "antiferromagnetic"}, "notes_on_the_results": {"notes": ["It isn't an altermagnet, since a translation takes one spin's atoms to the other's, which makes the two spins' bands the same at every k-point. None of the orders that were searched is one."]}}